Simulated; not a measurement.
{"material": "amorphous SiO₂/largely crystalline HfO₂ with an oxide layer of 75% Zr and 25% Ta", "family": "dipole layers between amorphous silica and largely crystalline hafnia", "design": {"dopant": "Zr", "codopant": "Ta", "share": 25}, "added_cations_1e14_per_cm2": {"Ta": 1.81, "Zr": 5.44}, "method": "Learned potentials made this structure. NEP89 quenched the two films, and PET-MAD relaxed them, and then, with every mass set to 25 u, melted the middle of the stack at 5000 K, held it at 3200 K for 4.5 ps, cooled it to 1400 K in 9 ps and then to 100 K, and relaxed it. r²SCAN at 500 eV (PAW, Γ point, dipole correction) then relaxed it for up to 12 steps, towards 0.12 eV/Å. Atoms tagged 0 stayed where the potentials put them, and those tagged 2 moved as one body. The undoped stacks' and crystalline oxides' values were calculated beforehand in the DFT code, with the same PAW files. A threshold shift is the vacuum step of a blank, which is the same stack with a layer of HfO₂, less this stack's.", "check_against_measurements": "This method missed its check: for six elements, differences between mean shifts were 0.32 V off, where 0.25 was allowed and predicting no change gives 0.44. That supports a large change's direction, and not its size. The other quantities are unchecked. No measured shift was compared for Zr.", "limits": "There is no silicon channel, gate metal or fixed charge, and the layer was put at the interface by hand. The potentials have no explicit long-range electrostatics. PET-MAD's energies favour large dipoles more than r²SCAN's do, so it probably exaggerates differences between layers. The slab's free faces can set its gap. The melt's height is fixed by an assumed volume for each oxide, which the added thickness mostly repeats.", "note": "This is one small glass. Its step scatters from glass to glass by 0.6 to 1.2 V, depending on the layer, so only the mean of many is a prediction. A state's shares are as the DFT code divides it among the atoms, and another division would give other shares.", "zero_of_the_shifts": "The blank only adds HfO₂ to HfO₂, which should shift nothing, yet its vacuum step lies 0.26 ± 0.05 V from that of the stack with no layer, for an unknown cause. So the zero of these shifts is unsure by about that much, and those from the blank were mostly more negative than the measured ones. This layer's mean shift is negative from the blank and positive from the stack with no layer, so the calculation doesn't show which way it moves a threshold.", "threshold_shift_of_all_cells_V": {"mean": -0.126, "standard_error": 0.059, "cells": 127, "mean_from_the_stack_with_no_layer": 0.139}, "r2SCAN": {"vacuum_step_hafnia_less_silica_eV": -1.675, "slab_gap_eV": 4.337, "highest_filled_state_shares": {"Si": 0.0, "O": 0.95, "Hf": 0.05, "Ta": 0.0, "Zr": 0.0}, "lowest_empty_state_shares": {"Si": 0.0, "O": 0.36, "Hf": 0.09, "Ta": 0.44, "Zr": 0.11}, "threshold_shift_V": 0.714, "largest_force_left_eV_per_angstrom": 0.12, "dopants": {"Ta": {"effective_coordination_number": 5.87, "oxygen_bond_angstrom": 1.988, "share_of_its_oxygens_on_Si": 0.25, "share_of_its_oxygens_on_Hf": 0.5}, "Zr": {"effective_coordination_number": 5.3, "oxygen_bond_angstrom": 2.093, "share_of_its_oxygens_on_Si": 0.27, "share_of_its_oxygens_on_Hf": 0.58}}, "Si_O_Si_bridges": 42, "oxygens_on_one_Si": 12, "O_O_bonds": 0}, "structure_from_the_learned_potentials": {"cell_angstrom": [10.5, 10.5, 29.0], "elements": "Si O Si O O Si Si O Si O O O O Si O Si O O O O Si O Si O O Si Si Si O O O O Si O O Si O O O Si O O O Si O Si O O O O O O O Si Si O O O O O O O Si Si Si O Si O O Si O O Hf Hf Hf Hf Hf O O O Hf Hf O Hf Hf O O O O O O Hf O O O O O O Hf Hf O Hf O O O O O O Hf O O O Hf O Hf O Hf Hf O O O O O Hf O Hf O O O O O Hf Hf O Hf Hf O O O O O O O O Ta O O O O O O Zr O O Zr O Zr Zr O O Ta O O O Zr O Zr O O", "tags": "1111001010010000000001011110000101010010101000101011001100011111111100112221222221112211211212121111121211121212221211212212121212211221211121221111111111111111111111111", "positions_angstrom": [[7.892, 5.191, 8.723], [2.856, 1.234, 12.233], [0.31, 8.343, 14.234], [5.94, 1.78, 15.454], [0.617, 8.298, 5.72], [5.634, 7.336, 8.4], [2.104, 2.076, 13.368], [6.863, 6.361, 8.85], [10.028, 7.846, 11.319], [8.092, 10.269, 7.796], [0.619, 5.64, 5.855], [4.991, 7.852, 9.766], [3.835, 1.949, 5.229], [0.667, 4.243, 6.686], [4.625, 6.351, 7.574], [8.202, 0.136, 6.202], [4.425, 3.103, 7.471], [7.179, 9.641, 5.39], [0.771, 4.534, 8.284], [8.822, 2.155, 8.43], [4.677, 1.736, 8.309], [3.655, 6.377, 13.839], [8.435, 2.931, 7.063], [2.488, 8.653, 9.384], [7.234, 4.221, 12.908], [3.171, 6.146, 12.254], [3.14, 0.846, 10.704], [1.352, 7.004, 6.316], [7.817, 1.752, 6.079], [5.42, 7.312, 5.228], [9.778, 3.491, 6.363], [0.332, 7.643, 12.76], [3.579, 0.453, 5.872], [7.584, 0.26, 13.001], [2.006, 3.444, 6.253], [3.706, 8.54, 10.417], [9.753, 10.49, 5.721], [1.272, 7.04, 7.949], [3.221, 7.675, 11.705], [5.799, 8.831, 5.794], [4.087, 10.028, 10.882], [2.869, 7.014, 5.767], [1.793, 8.996, 14.341], [7.788, 0.97, 8.844], [6.238, 1.427, 8.633], [0.658, 9.84, 6.217], [7.996, 4.623, 10.235], [2.009, 0.063, 5.663], [9.23, 5.928, 8.177], [0.725, 9.852, 7.826], [8.014, 0.244, 10.274], [9.926, 0.682, 12.274], [3.978, 0.544, 7.45], [3.627, 3.347, 6.075], [0.638, 4.578, 12.868], [1.73, 0.539, 9.961], [5.976, 8.555, 7.387], [4.214, 4.76, 5.476], [7.401, 4.099, 7.586], [10.487, 6.585, 10.302], [9.693, 4.717, 12.165], [3.952, 1.886, 9.768], [8.335, 3.994, 11.686], [0.234, 6.046, 8.779], [8.408, 0.859, 11.707], [1.115, 3.069, 12.599], [1.188, 9.634, 9.359], [1.748, 5.474, 12.085], [4.566, 9.791, 5.312], [4.319, 6.324, 5.972], [8.201, 2.426, 11.4], [4.393, 5.224, 11.754], [7.166, 4.456, 22.24], [9.753, 2.703, 23.339], [4.503, 9.706, 23.331], [3.15, 4.508, 18.618], [9.755, 9.703, 23.336], [8.606, 0.957, 23.764], [5.756, 6.204, 21.756], [3.035, 6.205, 21.951], [1.919, 4.456, 22.243], [5.933, 6.148, 19.6], [4.32, 6.466, 18.473], [0.445, 2.638, 19.601], [9.752, 6.202, 23.338], [5.797, 4.459, 23.715], [9.657, 7.75, 19.345], [1.703, 4.424, 20.137], [0.546, 7.958, 23.705], [9.745, 0.871, 19.558], [3.221, 2.782, 14.244], [1.919, 7.957, 22.235], [10.387, 7.42, 15.552], [8.605, 4.456, 23.767], [5.602, 4.29, 15.041], [0.546, 4.452, 23.712], [4.707, 3.336, 17.879], [1.617, 9.648, 18.026], [2.927, 7.932, 18.056], [1.125, 5.7, 16.192], [3.996, 9.348, 19.071], [7.168, 7.951, 22.236], [9.315, 9.577, 17.758], [3.032, 2.708, 21.955], [7.036, 1.0, 20.104], [9.738, 2.791, 17.924], [6.598, 10.324, 17.764], [0.508, 2.698, 21.757], [5.754, 2.796, 19.595], [8.287, 6.202, 21.945], [6.6, 8.028, 20.046], [5.753, 2.714, 21.755], [7.169, 0.956, 22.237], [3.032, 9.707, 21.943], [0.222, 9.533, 19.511], [5.795, 0.958, 23.704], [2.938, 0.711, 18.529], [5.807, 9.902, 19.659], [8.606, 7.949, 23.764], [9.685, 4.46, 19.739], [8.282, 2.708, 21.95], [3.356, 7.96, 23.762], [1.649, 0.829, 20.133], [4.503, 2.708, 23.341], [1.67, 7.932, 20.051], [1.917, 0.956, 22.237], [6.402, 7.111, 13.365], [3.356, 0.954, 23.762], [9.598, 9.45, 14.286], [0.505, 9.707, 21.751], [5.796, 7.956, 23.708], [5.447, 10.41, 16.102], [4.218, 3.03, 15.913], [3.355, 4.459, 23.772], [4.504, 6.207, 23.341], [0.341, 6.175, 19.652], [5.755, 9.702, 21.748], [3.811, 1.02, 16.655], [8.614, 1.173, 15.838], [7.115, 4.46, 19.982], [0.511, 6.201, 21.758], [8.206, 4.289, 16.255], [0.546, 0.951, 23.711], [8.279, 9.703, 21.954], [8.422, 4.365, 18.195], [7.254, 2.752, 18.144], [7.466, 6.174, 18.12], [9.945, 5.766, 17.518], [8.541, 8.129, 11.915], [0.047, 9.083, 10.373], [2.733, 4.412, 16.517], [7.461, 3.077, 14.972], [1.108, 1.236, 14.414], [0.654, 4.955, 14.433], [8.473, 0.998, 17.942], [1.791, 6.12, 18.247], [5.62, 5.38, 13.33], [8.816, 7.684, 17.135], [7.626, 8.307, 15.69], [5.336, 9.42, 14.338], [9.775, 0.959, 14.187], [9.104, 2.671, 13.888], [2.468, 7.185, 16.138], [4.585, 4.473, 20.057], [7.473, 8.746, 13.653], [4.177, 8.841, 16.566], [3.568, 8.244, 14.716], [2.095, 2.606, 18.405], [4.526, 1.18, 19.651]]}, "structure_after_r2SCAN": {"cell_angstrom": [10.5, 10.5, 29.0], "elements": "Si O Si O O Si Si O Si O O O O Si O Si O O O O Si O Si O O Si Si Si O O O O Si O O Si O O O Si O O O Si O Si O O O O O O O Si Si O O O O O O O Si Si Si O Si O O Si O O Hf Hf Hf Hf Hf O O O Hf Hf O Hf Hf O O O O O O Hf O O O O O O Hf Hf O Hf O O O O O O Hf O O O Hf O Hf O Hf Hf O O O O O Hf O Hf O O O O O Hf Hf O Hf Hf O O O O O O O O Ta O O O O O O Zr O O Zr O Zr Zr O O Ta O O O Zr O Zr O O", "tags": "1111001010010000000001011110000101010010101000101011001100011111111100112221222221112211211212121111121211121212221211212212121212211221211121221111111111111111111111111", "positions_angstrom": [[7.934, 5.237, 8.657], [3.071, 1.121, 12.204], [0.851, 8.514, 13.993], [6.427, 1.954, 15.167], [0.617, 8.298, 5.72], [5.634, 7.336, 8.4], [2.478, 2.169, 13.248], [6.863, 6.361, 8.85], [10.181, 7.847, 11.251], [8.092, 10.269, 7.796], [0.619, 5.64, 5.855], [5.029, 7.847, 9.76], [3.835, 1.949, 5.229], [0.667, 4.243, 6.686], [4.625, 6.351, 7.574], [8.202, 0.136, 6.202], [4.425, 3.103, 7.471], [7.179, 9.641, 5.39], [0.771, 4.534, 8.284], [8.822, 2.155, 8.43], [4.677, 1.736, 8.309], [3.856, 6.228, 13.696], [8.435, 2.931, 7.063], [2.467, 8.598, 9.503], [7.657, 4.506, 12.825], [3.48, 6.164, 12.093], [3.227, 0.867, 10.638], [1.352, 7.004, 6.316], [7.817, 1.752, 6.079], [5.42, 7.312, 5.228], [9.778, 3.491, 6.363], [0.654, 7.732, 12.571], [3.579, 0.453, 5.872], [8.055, 0.346, 12.994], [2.006, 3.444, 6.253], [3.789, 8.594, 10.404], [9.753, 10.49, 5.721], [1.272, 7.04, 7.949], [3.55, 7.784, 11.796], [5.799, 8.831, 5.794], [4.244, 10.097, 10.665], [2.869, 7.014, 5.767], [2.377, 9.055, 14.005], [7.788, 0.97, 8.844], [6.238, 1.427, 8.633], [0.658, 9.84, 6.217], [8.21, 4.704, 10.151], [2.009, 0.063, 5.663], [9.245, 5.994, 8.072], [0.725, 9.852, 7.826], [8.093, 0.3, 10.284], [10.248, 0.903, 12.049], [3.978, 0.544, 7.45], [3.627, 3.347, 6.075], [1.027, 4.64, 12.611], [1.812, 0.539, 9.924], [5.976, 8.555, 7.387], [4.214, 4.76, 5.476], [7.401, 4.099, 7.586], [10.53, 6.602, 10.234], [10.078, 4.702, 11.924], [3.96, 1.986, 9.748], [8.64, 4.08, 11.572], [0.233, 6.047, 8.731], [8.684, 0.986, 11.618], [1.561, 3.146, 12.377], [1.217, 9.645, 9.35], [2.064, 5.55, 11.735], [4.566, 9.791, 5.312], [4.319, 6.324, 5.972], [8.311, 2.527, 11.342], [4.759, 5.354, 11.54], [7.893, 4.634, 21.906], [10.481, 2.881, 23.004], [5.23, 9.883, 22.997], [3.821, 4.715, 18.306], [10.483, 9.88, 23.002], [9.334, 1.134, 23.43], [6.484, 6.382, 21.421], [3.763, 6.383, 21.617], [2.647, 4.634, 21.908], [6.614, 6.338, 19.266], [4.994, 6.643, 18.148], [1.108, 2.809, 19.284], [10.48, 6.38, 23.004], [6.524, 4.637, 23.38], [10.344, 7.915, 19.036], [2.413, 4.614, 19.813], [1.274, 8.136, 23.37], [10.439, 1.039, 19.28], [3.683, 2.903, 13.97], [2.647, 8.134, 21.9], [10.986, 7.59, 15.33], [9.333, 4.634, 23.432], [6.056, 4.451, 14.9], [1.274, 4.629, 23.378], [5.275, 3.416, 17.59], [2.277, 9.823, 17.721], [3.593, 8.105, 17.683], [1.752, 5.856, 15.86], [4.686, 9.528, 18.678], [7.896, 8.129, 21.902], [9.924, 9.751, 17.495], [3.76, 2.886, 21.62], [7.758, 1.175, 19.721], [10.34, 2.944, 17.651], [7.198, 10.496, 17.451], [1.236, 2.876, 21.422], [6.407, 2.97, 19.251], [9.014, 6.38, 21.61], [7.284, 8.21, 19.718], [6.481, 2.892, 21.421], [7.897, 1.134, 21.902], [3.76, 9.884, 21.609], [0.903, 9.702, 19.2], [6.523, 1.135, 23.369], [3.599, 0.88, 18.258], [6.463, 10.069, 19.328], [9.334, 8.127, 23.43], [10.382, 4.631, 19.459], [9.009, 2.885, 21.616], [4.084, 8.137, 23.427], [2.331, 1.002, 19.83], [5.231, 2.885, 23.007], [2.36, 8.109, 19.735], [2.644, 1.133, 21.903], [6.282, 7.348, 13.496], [4.083, 1.132, 23.428], [10.154, 9.615, 14.089], [1.232, 9.885, 21.416], [6.524, 8.134, 23.373], [5.985, 10.585, 15.82], [4.692, 3.122, 15.645], [4.083, 4.637, 23.437], [5.232, 6.384, 23.006], [1.038, 6.343, 19.333], [6.483, 9.879, 21.414], [4.334, 1.132, 16.351], [9.082, 1.346, 15.647], [7.812, 4.618, 19.642], [1.239, 6.379, 21.423], [8.831, 4.583, 15.99], [1.274, 1.129, 23.376], [9.006, 9.881, 21.62], [9.094, 4.532, 17.912], [7.848, 2.96, 17.743], [8.144, 6.372, 17.848], [10.618, 5.91, 17.26], [8.707, 7.998, 11.923], [0.021, 9.134, 10.309], [3.311, 4.57, 16.235], [7.95, 3.298, 14.859], [1.473, 1.432, 14.331], [1.109, 5.066, 14.162], [9.062, 1.149, 17.744], [2.462, 6.31, 17.916], [5.916, 5.475, 13.179], [9.467, 7.835, 16.885], [8.159, 8.421, 15.473], [5.846, 9.725, 14.018], [10.155, 1.096, 14.0], [9.472, 2.827, 13.678], [3.082, 7.349, 15.818], [5.29, 4.658, 19.723], [7.76, 8.826, 13.544], [4.809, 8.933, 16.174], [4.203, 8.267, 14.313], [2.722, 2.771, 18.089], [5.206, 1.334, 19.389]]}, "run_times": ["melt and quench of 2 cells with the learned potential PET-MAD, 64 runs (169 atoms): 3,575 to 5,745 s each on 4 vCPUs (AMD EPYC).", "r²SCAN relaxation, 128 runs (169 atoms): 101 to 1,097 s each on 16 vCPUs (AMD EPYC, Intel Xeon).", "HSE06 single point, 4 runs (169 atoms): 649 to 826 s each on 16 vCPUs (AMD EPYC, Intel Xeon)."]}